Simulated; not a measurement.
{"formula": "Y5AuAl4", "space_group": "P4/mmm", "property": "optical response and colour of a metal", "method": {"name": "r²SCAN", "program": "dft", "known_error": "In our tests on 21 metals, its reflectance near 633 nm missed the measured one by 4 percentage points in the median, but by 19 to 28 in copper, TiN and AuAl₂, and in an earlier test by 38 in VN."}, "notes": ["The spectrum is that of independent particles, without local fields or spin–orbit coupling. The free electrons' damping isn't calculated, but taken as 0.1 eV. The transitions between bands are smeared by 0.1 eV, and their lifetimes, which would smooth peaks and dips, are left out.", "A reflectance is a flat surface's at normal incidence, and the colour is that of its mirror reflection in daylight. They and ε are means over polarisations. The film is free-standing and has that mean ε, and the sunlight is AM1.5G. The sphere is far smaller than the wavelength, and a value for a range is a mean over photon energy.", "The lowest plasmon is taken as the first energy at which ε₁ rises through zero with an ε₂ under 2, or under 5 if that zero is sharp. The strongest peak of energy loss can lie far higher. Over 8 eV ε₁ often grazes zero, so the plasmon can be many eV wide, and another zero could have counted. Its energy hasn't been tested against measurement."], "structure": {"cell": {"a": 3.61, "c": 17.965}, "sites": [["Y", "1a", 0, 0, 0], ["Y", "2g", 0, 0, 0.1998], ["Y", "2g", 0, 0, 0.4023], ["Au", "1d", 0.5, 0.5, 0.5], ["Al", "2h", 0.5, 0.5, 0.0994], ["Al", "2h", 0.5, 0.5, 0.2991]], "relaxed_in": "r²SCAN", "starting_structure": "a calculated one from the Alexandria database"}, "values": {"unscreened_plasma_energy_of_free_electrons_eV": 3.21, "least_unscreened_plasma_energy_over_polarisations_eV": 2.11, "polarisation_of_plasmon_and_onset": "across c", "lowest_plasmon_eV": 13.21, "interband_onset_eV": null, "reflectance_percent": {"450 nm": 56, "550 nm": 58, "633 nm": 61, "650 nm": 60}, "permittivity_at_633_nm": {"ε1": -2.9, "ε2": 28}, "interband_ε2": {"0.5 eV": 36, "0.75 eV": 35, "1 eV": 27, "1.25 eV": 27, "1.5 eV": 33, "2 eV": 27, "3 eV": 14, "5 eV": 4.6}, "plasmonic_quality_−ε1/ε2_at_633_nm": 0.1, "colour_CIELAB": {"L*": 81, "a*": 1, "b*": 2, "C*": 2}, "sunlight_absorbed_by_an_opaque_piece_percent": 42, "daylight_through_a_10_nm_film_percent": 20, "width_of_hyperbolic_range_eV": 0.0, "absorption_of_a_small_sphere_in_water_um2_per_um3": {"400 to 700 nm": 14, "700 to 1350 nm": 4.0}, "mean_interband_ε2_from_800_to_2500_nm": 31}, "ground_state": {"method": "r²SCAN", "program": "dft", "energy_above_hull_meV_per_atom": 53, "magnetic_order": "none"}, "notes_on_the_results": {"notes": ["The free electrons' plasma energy is 3.21 eV (3.6 across c and 2.1 along c). The plasmon is given for light polarised across c, where the crystal conducts best. That polarisation's ε₁ first rises through zero at 0.64 eV, but with an ε₂ of 27 that is too damped to count as a plasmon. The lowest zero that is sharp, or has little loss, is the plasmon at 13.21 eV.", "Up to 8 eV, the mean ε₂ of the transitions between bands has local peaks of 34 at 1.5 eV and 6.7 at 6.6 eV. For light polarised across c, the ε₂ of the transitions between bands is already over 1 at 0.3 eV, the lowest energy that is looked at, so no onset is given. A clear window, in which it stays under 1 just above the plasmon, is looked for only where the plasmon lies under 5 eV.", "The absorption of a small sphere of it in water has no strong, clear peak between 0.5 and 5 eV, but rises to 109 μm² per μm³ by 5 eV. The sphere's plasmon needs ε₁ near −3.5 and a small ε₂.", "From 0.3 eV, the lowest energy that is looked at, to 0.63 eV, ε₁ is negative for one polarisation and positive for another, and that is the widest of several such stretches. But to count as hyperbolic it has to be larger in size than ε₂ in both, and no such range is 0.05 eV wide. Within that stretch it comes nearest at 0.46 eV, where ε is −28 + 34i across c and 29 + 69i along c."]}, "run_times": {"this_property": ["r²SCAN single point with independent-particle optics (10 atoms, 288 k-points, 138 bands, k·p interpolation between the k-points): 1.9 min on 4 vCPUs (AMD EPYC)."]}}